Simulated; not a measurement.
{"film": "amorphous In–Ga–Zn oxide (In:Ga:Zn = 2:3:1)", "defect": "an oxygen vacancy", "series": "Oxygen vacancies in amorphous In–Ga–Zn oxide (In:Ga:Zn = 2:3:1), from site to site", "method": "Plane-wave PAW DFT in our DFT code, at the one k-point (¼, ¼, ¼) and at the film's own fixed lattice. r²SCAN found the structures, with the middle of a smooth cutoff at 330 eV in the searches and then at 540 eV. HSE06, DD-PBE0 and HISS are single points at those structures, at 510 eV. DD-PBE0 has 1/ε∞ = 0.282 of exact exchange, by the film's calculated ε∞, and HISS is a double range-separated hybrid. An even number of electrons was relaxed without spin, and then tested for a lower magnetic state in r²SCAN, but in the hybrids only at saddles with a narrow gap. \"HSE06, relaxed\" is no single point, but has each structure converged again in HSE06. At each charge DFT relaxed starting structures about the site, and for a full shell that stayed there a learned potential proposed more. The lowest form at the site was taken, which needn't be the lowest in the cell. Where hops were searched, it then settled, step by step, into any lower minimum that it reaches with its electrons kept, either over less than 0.2 eV or, if that minimum is no hop away, by a way no higher than its lowest hop. Values are for the settled form unless they say otherwise. A vacancy lies at that O site of the perfect film which is left over when all O are matched to those by the least movement, so it can move while trapped electrons stay on some of the same metals. An ionised one often settles at another site, and its main level then includes that move. Annealing, which wasn't done, would let an ionised one find lower sites and the glass close up further about it, and so raise its levels. A formation energy has the Fermi level at the conduction edge, counts O from ½O₂ and H from ½H₂ at rest, and has Kumagai and Oba's correction for a charge's images. A level (q/q′) is the Fermi level at which those charges tie. Levels are counted from the same method's conduction edge in the perfect cell, with its atoms at rest, so a negative one is in the gap and a positive one in the band. That edge is at Γ, from a 2×2×2 mesh. Electrons that spread over more than a quarter of the atoms are the band's, and give no value. Atoms' shares and charges, lengths and harmonic wavenumbers are r²SCAN's. A free energy adds the ideal gas and three modes for each atom that comes or goes, and no other change in the film's vibrations or edges. To see whether the glass itself had relaxed, each full shell's form was undone, with any missing O put back in the best of up to 25 holes. A form one hop away wasn't, and may include such a gain. It's the end of one of the lowest few hops, and others may end lower. In, Ga and Zn count as bonded to O within 2.65, 2.35 and 2.5 Å, and to H within 2.45, 2.2 and 2.25. A bond to O is broken or made if it passes that by 0.15 Å on both sides. Coordinates are in Å from the O, the vacant site, the H or the middle of two H.", "film's_making": "The film is modelled by 8 cubic, periodic and stoichiometric cells of 174 atoms, with no surface and no hydrogen of their own. A learned potential cooled each from a melt, at 10 K/ps from 1,900 to 700 K, at no pressure. r²SCAN relaxed the cells to zero pressure, though a cube keeps a shear stress of about 1 GPa, and aged them: it put a vacancy (neutral, and +2) or a proton at each O, or a hydride beside each metal atom, relaxed, undid that and relaxed again, and kept any form that was over 0.04 eV lower with no O–O or metal–metal bond. A wider search can still find lower ones. A sputtered or ALD film isn't made so, and its structure may differ.", "known_errors": "At 34 sites r²SCAN's search was repeated with twice the effort and another seed. Of their 60 forms, 49 kept their energy within 0.05 eV. Seven came out lower, by up to 0.4 eV (about 30% of r²SCAN's gap), and four higher, by up to 0.75. Forms in five compositions were relaxed again in cells eight times as large, in r²SCAN at the lower cutoff and with no new search. Some bare vacancies then gave their electrons to the band, and fell by 0.4 to 1.5 eV (30% of r²SCAN's gap or more), so the small cell can hold forms that a film wouldn't. They were all three neutral ones whose filled level lay within 0.3 eV of the conduction edge, three of 13 from there to 0.7, and seven of nine at +1 within 0.6, but none of 13 deeper forms. With electrons kept at the defect, 39 levels moved by 0.05 eV (root mean square; 4% of that gap), and 81 formation energies by 0.06, but 20 others, in which more than five atoms move over 0.5 Å, by 0.18 (15%). At the same structures, 16 r²SCAN levels differed in VASP by 0.04 eV, and 40 formation energies by 0.07 (root mean squares; 3 and 5% of the gap). From each method's conduction edge, 29 levels lay on average 0.57 eV higher in r²SCAN than in the RPA with G₀W₀'s edge, and 0.40 higher in HSE06 (19 and 14% of G₀W₀'s gap). DD-PBE0's and HISS's differed from the RPA's by 2 and 5% of it (root mean squares), though their gaps are 17% wider. Where the ionised vacancy barely stays at its site, how far it settles depends on the search. ", "lab_check": "We found no measured thermodynamic level or formation energy of this defect in an amorphous film, so those and their trends with composition are unchecked. In crystalline ZnO, each method makes the vacancy deep, with no stable +1 charge, as is observed. Its filled level's depth there was 32% (1.0 eV) less than its absorption peak's energy in HSE06, which misses our bar of 0.8 eV, and 9 to 11% less in DD-PBE0 and HISS. With no bar set, 53 neutral vacancies' filled levels in amorphous InGaZnO₄ were compared with the mean optical depths of states in two sorts of transistor, which were put down to vacancies only by comparison with DFT. On average HSE06's were 17 and 31% too shallow, DD-PBE0's 36 and 13% too deep, and HISS's within 15%. HSE06's gap of amorphous InGaZnO₄ is 21% under measured ones, and DD-PBE0's and HISS's are 8 to 9% over.", "cell": {"atoms": "In24 Ga36 Zn12 O102", "side_Å": 12.92, "film's_density_g/cm³": 5.81}, "site": "cell 8, site 137 (In2Ga2), an O that was chosen at random, apart from its cell's others", "that_O_in_the_perfect_film": {"its_metals_(and_how_many_O_each_has)": "Ga at 1.94 Å (5 O), Ga at 2.06 Å (5 O), In at 2.23 Å (5 O), In at 2.37 Å (6 O)", "Bader_charge_e": -1.32, "electron's_potential_energy_over_the_mean_at_O_eV": -0.22, "atoms_within_3.5_Å_xyz": "O 0.00 0.00 0.00; Ga -0.99 -1.40 -0.91; Ga 0.81 1.02 -1.59; In -1.86 0.95 0.78; In 2.17 -0.76 0.53; O -0.17 -0.47 -2.52; O 2.44 0.99 -0.64; O -2.61 -0.50 -0.71; O -1.29 -2.64 0.75; O 1.99 -1.99 -1.23; O -2.07 2.13 -0.97; O 1.28 -2.05 1.98; O -1.02 2.16 2.20; O 0.39 2.86 -1.88; O 2.62 0.59 2.19; In 1.06 1.90 2.70"}, "cell's_gap_eV": {"r²SCAN": 1.4, "HSE06": 2.5, "DD-PBE0": 3.52, "HISS": 3.47, "HSE06, relaxed": 2.58}, "calculated_static_permittivity_in_the_correction": 12.9, "charges": [{"charge": "+2", "starting_structures": "27, of which 12 went to another place or bonding", "has_settled_at_another_O_site": {"its_metals_(and_how_many_O_each_has)": "Ga at 1.89 Å (5 O), Ga at 1.98 Å (5 O), In at 2.13 Å (6 O), In at 2.52 Å (5 O)", "Bader_charge_e": -1.32, "electron's_potential_energy_over_the_mean_at_O_eV": 0.41}, "from_the_chosen_site_Å": 2.71, "film's_change": {"furthest_move": "O by 2.54 Å", "move_over_0.5_Å": "2 O", "bonds_broken": "1 Ga–O", "bonds_made": "1 In–O and 1 Ga–O"}, "atoms_within_3.5_Å_xyz": "O -0.10 -0.45 -1.65; Ga -1.82 0.01 -1.05; In -0.31 -1.97 1.17; Ga 0.96 1.88 1.07; O 0.83 2.12 -0.80; O 0.12 -0.38 2.49; O -2.27 -0.97 0.53; In 1.64 0.69 -2.05; O -0.74 2.15 1.67; O 2.39 0.76 1.36; O -2.03 1.83 -1.28; O 2.92 -0.49 -0.96; O 1.81 -2.17 1.55; O -0.63 -3.12 -0.54; Ga 1.97 -0.58 2.55; In -0.46 -2.31 -2.55; Ga -0.61 3.13 -1.40", "formation_energy_eV": {"r²SCAN": 2.6, "HSE06": 2.8, "DD-PBE0": 3.69, "HISS": 3.8, "HSE06, relaxed": 2.9}, "of_which_the_images'_correction_in_r²SCAN_eV": 0.45, "formation_energy_at_the_chosen_site,_before_it_settles_eV": {"r²SCAN": 3.72, "HSE06": 3.89, "DD-PBE0": 4.78, "HISS": 4.9, "HSE06, relaxed": 4.0}}, {"charge": "+1", "starting_structures": "3, of which 3 gave electrons to the conduction band", "no_form": "r²SCAN found none here, and the hybrids weren't tried."}, {"charge": "0", "starting_structures": "30, of which 5 gave electrons to the conduction band", "trapped_electrons": {"of_the_highest_filled_level": "In with 4 O has 20% (and gains 0.62 e), Ga with 4 O has 17% (and gains 0.50 e)", "closest_of_those_metals": "In–Ga at 2.71 Å, against 3.03 in the perfect film"}, "film's_change": {"furthest_move": "In by 0.74 Å", "move_over_0.5_Å": "1 In and 3 O", "bonds_broken": "1 Zn–O", "bonds_made": "1 In–O and 1 Ga–O"}, "atoms_within_3.5_Å_xyz": "In -1.53 0.70 0.88; Ga -1.12 -1.36 -0.82; O 1.89 1.02 -0.33; Ga 0.90 1.20 -1.83; O -0.15 -0.31 -2.38; In 2.20 -0.81 0.58; O -2.10 1.96 -0.77; O -2.82 -0.52 -0.90; O 1.17 -2.01 1.96; O 2.13 -1.87 -1.27; O -1.38 -2.75 0.79; O -0.94 2.14 2.25", "trapped_electrons'_Kohn–Sham_level_eV": {"r²SCAN": -0.58, "HSE06": -1.11, "DD-PBE0": -1.98, "HISS": -1.58, "HSE06, relaxed": -1.21}, "formation_energy_eV": {"r²SCAN": 4.18, "HSE06": 3.94, "DD-PBE0": 4.01, "HISS": 4.33, "HSE06, relaxed": 3.95}}], "level_(+2/0)_from_the_conduction_edge_eV": {"r²SCAN": 0.79, "HSE06": 0.57, "DD-PBE0": 0.16, "HISS": 0.26, "HSE06, relaxed": 0.53}, "stable_charge_at_the_conduction_edge,_before_any_hop": {"r²SCAN": "+2", "HSE06": "+2", "DD-PBE0": "+2", "HISS": "+2", "HSE06, relaxed": "+2"}, "those_methods_agree_on_it": true, "levels_with_every_charge_at_the_chosen_site_eV": {"(+2/0)": {"r²SCAN": 0.23, "HSE06": 0.03, "DD-PBE0": -0.38, "HISS": -0.29, "HSE06, relaxed": -0.02}}, "notes": ["At charge 0, r²SCAN's search found a way under 0.2 eV high on which it gives electrons to the conduction band."], "note_on_the_runs": "A run of rough relaxations has up to four, with the time of all and the steps of the longest.", "run_times": ["rough r²SCAN relaxations of a search, in our DFT code, 34 runs (173 to 174 atoms): 93 to 2,456 s each on 4 vCPUs (AMD EPYC, Intel Xeon).", "relaxations with a learned potential, and not DFT, 2 runs (173 atoms): 5 to 12 s each on one shared H100.", "r²SCAN relaxation and single point, in our DFT code, 4 runs (173 to 174 atoms): 185 to 622 s each on 8 vCPUs (AMD EPYC, Intel Xeon).", "single points in HSE06, DD-PBE0, HISS, with the search for lower states, in our DFT code, 4 runs (173 to 174 atoms): 42 to 58 s each on one H100.", "HSE06 relaxation and single point, in our DFT code, 4 runs (173 to 174 atoms): 24 to 29 s each on one H100.", "the molecule O₂ in each method, in our DFT code (2 atoms): 42 s on one H200.", "r²SCAN force constants by finite differences, in our DFT code (174 atoms): 469 s on 8 vCPUs (Intel Xeon).", "single points in r²SCAN, HSE06, DD-PBE0, HISS, with the search for lower states, in our DFT code (174 atoms): 132 s on one H100.", "single points in HSE06, with the search for lower states, in our DFT code (174 atoms): 39 s on one H100."]}